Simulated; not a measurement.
{"material": "amorphous Al₇₃Si₁₆Ti₁₁ oxide", "nominal_atomic_percent": {"Al": 27.7, "O": 62.05, "Si": 6.07, "Ti": 4.17}, "how_its_cells_were_made": "The learned potential PET-MAD-S 1.6 cooled 6 melts of about 101 atoms (starting temperature 3000 to 3300 K) at 65 to 73 K/ps, with its pressure corrected to DFT's, to 45% of their starting temperature, and then to 300 K in a few ps. VASP, in r²SCAN+rVV10 without spin, then relaxed each glass's atoms and volume at 0 K. Springs kept the hot anions from pairing. So fast a quench leaves more disorder than a real glass has, and the composition may really crystallise or unmix.", "cell": "Number 4 of 6. One cell's values scatter about the glass's.", "atoms_in_the_cell": {"Al": 28, "O": 62, "Si": 6, "Ti": 4}, "structure": {"method": "A learned potential's quench, last relaxed in r²SCAN+rVV10 by our DFT code.", "cubic_cell_side_angstrom": 10.563, "positions_angstrom": {"Al": [[0.68, 8.69, 1.41], [1.66, 7.52, 7.1], [9.54, 5.58, 8.09], [3.74, 6.9, 9.11], [4.2, 9.34, 7.3], [5.65, 8.55, 9.79], [2.47, 1.69, 8.15], [4.04, 1.28, 2.67], [0.03, 2.02, 9.18], [6.37, 0.81, 0.56], [8.32, 9.12, 0.57], [1.44, 4.47, 9.61], [9.15, 1.52, 1.64], [9.25, 3.22, 6.87], [1.29, 2.88, 1.96], [10.44, 5.8, 2.59], [2.18, 9.89, 9.46], [5.25, 2.31, 5.48], [3.63, 2.8, 0.29], [7.52, 8.39, 7.96], [6.72, 2.83, 2.82], [9.31, 0.15, 6.88], [3.79, 9.78, 0.96], [0.1, 0.37, 3.72], [10.25, 8.36, 8.85], [1.75, 10.4, 5.72], [2.59, 2.28, 4.72], [1.15, 7.87, 3.98]], "O": [[5.54, 9.83, 0.5], [3.65, 1.09, 0.84], [8.3, 4.25, 7.9], [9.55, 1.7, 7.79], [10.31, 4.68, 6.6], [1.21, 3.15, 8.44], [1.43, 3.72, 4.74], [0.89, 7.11, 2.12], [7.51, 4.68, 10.46], [5.78, 9.06, 8.02], [2.81, 2.62, 2.82], [6.21, 1.82, 9.72], [1.8, 0.68, 4.14], [2.51, 5.76, 9.34], [10.5, 0.13, 5.61], [0.27, 1.43, 2.17], [4.03, 3.64, 5.46], [8.11, 0.31, 0.82], [3.8, 2.55, 9.05], [10.24, 4.96, 9.75], [9.09, 2.68, 5.26], [6.76, 2.19, 4.49], [0.26, 6.12, 4.32], [3.91, 9.99, 2.75], [10.02, 8.69, 0.07], [3.41, 7.73, 7.55], [8.85, 0.8, 3.46], [5.49, 1.79, 7.1], [4.25, 1.42, 4.42], [5.14, 6.16, 5.69], [6.0, 6.32, 1.71], [0.3, 9.26, 3.07], [2.0, 9.56, 0.66], [3.6, 9.71, 5.63], [7.57, 6.48, 3.88], [8.12, 6.67, 8.39], [4.58, 4.15, 0.89], [7.51, 7.99, 6.25], [8.82, 5.82, 1.8], [0.11, 6.91, 7.89], [8.2, 2.98, 1.94], [0.12, 4.21, 1.99], [3.39, 10.54, 8.33], [7.86, 0.38, 5.98], [9.09, 9.36, 7.98], [2.91, 7.89, 3.83], [5.92, 4.25, 3.19], [1.27, 0.82, 9.28], [2.28, 1.47, 6.43], [1.25, 8.54, 5.69], [5.5, 8.6, 4.25], [5.79, 1.58, 2.05], [7.86, 8.23, 1.94], [9.67, 2.44, 0.04], [5.67, 4.09, 8.31], [3.77, 5.51, 3.15], [3.83, 8.43, 10.11], [5.51, 6.69, 9.32], [2.1, 5.91, 6.06], [1.29, 8.86, 8.42], [7.41, 8.61, 9.78], [1.95, 3.36, 0.37]], "Si": [[5.39, 2.51, 8.52], [8.17, 1.43, 4.82], [3.96, 9.06, 4.13], [7.49, 6.72, 2.28], [0.84, 5.01, 5.44], [5.0, 5.06, 2.15]], "Ti": [[3.74, 5.36, 4.98], [6.83, 5.32, 8.93], [6.48, 7.31, 5.06], [9.09, 4.2, 0.6]]}}, "density": {"method": "The volume that VASP's r²SCAN+rVV10 gave after the learned potential's quench.", "known_error": "It was 4% from the measured density (root mean square) in 45 oxide glasses and dense films.", "g_per_cm3": 2.97}, "thermal_conductivity": {"method": "Calculated by the harmonic theory of Allen and Feldman, in r²SCAN+rVV10 without spin, by our plane-wave PAW DFT code. That relaxed the cell's atoms again at its volume, to 0.003 eV/Å, and found its force constants by perturbation theory, at 500 eV and Γ. They were interpolated to 4×4×4 wavevectors, with the long-ranged forces of the Born charges. A mode's diffusivity sums its couplings to the others by the heat flux, and we gave that sum's delta function a Gaussian's standard deviation of 1.5 meV, which is four spacings of the lower half of the modes. The modes have Bose–Einstein statistics, and the structure is frozen at every temperature. Anharmonicity, the long free paths of sound waves, any electrons' heat and a film's interfaces are left out.", "known_error": "It usually reads low, and it failed its check on films. For about 55 bulk oxide glasses at room temperature, it gave a median 0.8 of the measured value, and 0.65 to 1.1 for eight in ten. About a quarter of those were measured as diffusivities, which we multiplied by our own heat capacities. For 19 oxide and nitride films the median was 0.8 too, but that range was 0.5 to 1.6, and it predicted the changes between one laboratory's films no better than assuming none. In–Zn and In–Ga–Zn oxides read 0.45 to 0.75, and no oxide of Hf or Zr could be checked. Other temperatures are nearly unchecked, and the cold values can be much lower still, as Si₃N₄'s was at 100 K.", "cautions": ["Some of these results are doubtful; see the notes after them."], "at_300_k_w_per_m_k": 1.26, "along_x_y_and_z_at_300_k_w_per_m_k": [1.29, 1.21, 1.28], "by_temperature_w_per_m_k": {"100 K": 0.523, "150 K": 0.79, "200 K": 0.994, "250 K": 1.15, "300 K": 1.26, "400 K": 1.41, "500 K": 1.5, "600 K": 1.55}, "notes_on_the_results": {"cautions": ["In this cell, some interpolated modes away from Γ are imaginary, and are left out.", "In this cell, halving or doubling the Gaussian changes the value at 100 K by 22%."]}}, "dielectric_response": {"method": "Perturbation theory in r²SCAN+rVV10 by our DFT code, on a shifted 2×2×2 mesh, with the ions' part from the harmonic modes at Γ. One soft mode can dominate that part in a cell.", "known_error": "These weren't themselves checked against measurements. In 356 oxide cells both constants were a median 2% above those of a method in VASP, whose static constant erred by about 25% against measured oxides. That one was 1.6 to 1.8 times too high for five of nine films with much La or Zr, and only 0.4 to 0.6 of the four highest measured constants, those of Nb₂O₅, SrTa₂O₆, LaLuO₃ and a bismuth borate.", "electronic_dielectric_constant": 2.85, "static_dielectric_constant": 8.03, "mean_born_charges_e": {"Al": 2.8, "O": -1.84, "Si": 3.25, "Ti": 4.11}}, "run_times": ["r²SCAN+rVV10 relaxation, perturbation theory with a field and Allen–Feldman sums in our DFT code (100 atoms): 359 s on 16 vCPUs (AMD EPYC)."]}